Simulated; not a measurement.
{"formula": "Cd0.371Zn0.629Se", "space_group": "F-43m", "property": "random alloy", "of": {"alloy": "Cd1-xZnxSe", "x": 0.629}, "method": {"name": "r²SCAN+rVV10 on a special quasirandom cell of 70 atoms, at 0 K and without the entropy of mixing; the gap is HSE06's without spin–orbit coupling, self-consistent on one k-point, plus what a dense mesh adds in the end members, and with degenerate band edges averaged", "program": "The DFT code, and icet 4.0 for the arrangement", "known_error": "In our tests on 14 alloys of tetrahedral semiconductors, the gap (with spin–orbit coupling, where that was calculated) was on average 0.2 eV narrower than the measured one (mostly at low temperature); outside the nitrides the bowing was on average 0.1 eV off, and usually too small; and six alloys' interaction parameters lay on average 0.03 eV from those fitted to phase diagrams, usually above."}, "notes": ["The gap with spin–orbit coupling is HSE06's, less the 0.12 eV that the coupling takes from the end members' gaps in r²SCAN+rVV10, in proportion.", "The distances are means over each shared site's 4 nearest atoms.", "The formation energy is relative to hcp Zn, hcp Cd and trigonal Se.", "Our list of phases has no other structure of this formula, so none was compared."], "structure": {"cell": {"a": 5.807}, "sites": [[{"Cd": 0.371, "Zn": 0.629}, "4a", 0, 0, 0], ["Se", "4c", 0.25, 0.25, 0.25]], "relaxed_in": "r²SCAN+rVV10", "starting_structure": "one between the relaxed CdSe and ZnSe, both begun in the structure of CdSe, which is a calculated one from the Materials Project"}, "values": {"band_gap_eV": 2.03, "band_gap_with_spin_orbit_eV": 1.91, "gap_type": "direct", "valence_top_at": "Γ", "conduction_bottom_at": "Γ", "bowing_at_this_x_eV": 0.42, "end_members_gaps_in_this_structure_eV": {"CdSe": 1.52, "ZnSe": 2.48}, "mixing_energy_meV_per_atom": 11.1, "interaction_parameter_eV_per_shared_site": 0.095, "formation_energy_eV_per_atom": -0.779, "density_g_per_cm3": 5.49, "volume_Å3_per_atom": 24.48, "volume_above_vegards_law_percent": -0.3, "mean_nearest_neighbour_distances_Å": {"Cd–Se": 2.62, "Zn–Se": 2.46}}, "ground_state": {"method": "r²SCAN+rVV10", "program": "dft", "energy_above_hull_meV_per_atom": 11}, "notes_on_the_results": {"notes": ["The structure is the supercell's average, in CdSe's symmetry, and the atoms lie up to 0.25 Å from its sites. A learned potential took the relaxation's first steps, and DFT finished it."]}, "run_times": {"this_property": ["r²SCAN+rVV10 single point, 6 runs (2 atoms): from 4 s (9×9×9 k-mesh) to 6 s (280 k-points) on 4 vCPUs, summing to 30 s.", "r²SCAN+rVV10 relaxation, 2 runs (2 atoms, 4 steps): 5 s (7×7×7 k-mesh) and 6 s (6×6×6 k-mesh) on 4 vCPUs.", "r²SCAN+rVV10 relaxation (70 atoms, 2×2×2 k-mesh, 4 steps): 75 s on 16 vCPUs (AMD EPYC).", "r²SCAN+rVV10 single point with band energies, 6 runs (2 atoms): from 4 s (6×6×6 k-mesh, bands at 45 k-points) to 4 s (35 k-points, bands at 2 k-points) on 4 vCPUs, summing to 24 s.", "r²SCAN+rVV10 single point with band energies (70 atoms, 1 k-point, bands at 1 k-point): 13 s on 16 vCPUs (AMD EPYC).", "The learned potential PET-MAD, first guess at the structure, which DFT may not use (2 atoms): 14 s on 4 vCPUs (AMD EPYC).", "The learned potential PET-MAD, relaxations of the shaken end members, with the choice of their supercell (70 atoms): 42 s on 4 vCPUs (AMD EPYC).", "HSE06 single point with band energies, 4 runs (2 atoms, bands at 2 k-points): from 7 s (35 k-points) to 11 s (7×7×7 k-mesh) on 16 vCPUs (AMD EPYC), summing to 36 s.", "icet and the learned potential PET-MAD, search for a special quasirandom structure, and its relaxation to start DFT from (70 atoms): 47 s on 4 vCPUs (AMD EPYC).", "r²SCAN+rVV10+SOC single point with band energies, 2 runs (2 atoms, 35 k-points, bands at 2 k-points): 7 s each on 4 vCPUs (AMD EPYC).", "HSE06 single point with unfolded bands (70 atoms, 1 k-point, bands at 1 k-point): 16 min on 16 vCPUs (AMD EPYC).", "Together these used 5.0 vCPU-hours.", "Its runs, timed or not, include those on its pure end members."]}}